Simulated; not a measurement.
{"formula": "CuAuZn4", "space_group": "C2/m", "property": "Bader charges", "method": {"name": "r²SCAN, with Bader's analysis of the density", "program": "our DFT code", "known_error": "In our tests on over 100 crystals, our DFT code's and VASP's mean charges of an element differed by 0.01 e in the median, and by about 0.3 e at most, in perchlorates, where our DFT code's match a calculation with all the electrons."}, "notes": ["Sites are numbered by element in the order of the structure's list, and are given only where an element's atoms differ by 0.05 e or more.", "A Bader charge is not an oxidation state: in a salt it's usually smaller, and in an alloy it also counts how the atoms share the space.", "Our own script averages the atoms' charges, and gives any maximum of the density on a bond between two like atoms of a non-metal or metalloid to those atoms.", "Electrons between the atoms, as in an electride, count as an atom's unless the density has a maximum there.", "The values leave out spin–orbit coupling."], "structure": {"cell": {"a": 4.635, "b": 8.229, "c": 4.614, "beta": 106.76}, "sites": [["Cu", "2a", 0, 0, 0], ["Au", "2d", 0, 0.5, 0.5], ["Zn", "4g", 0, 0.3285, 0], ["Zn", "4h", 0, 0.1632, 0.5]], "relaxed_in": "r²SCAN", "starting_structure": "a calculated one from the Alexandria database"}, "values": {"mean_charges_e": {"Cu": -0.08, "Au": -0.89, "Zn": 0.24}, "charges_of_unlike_sites_e": {"Zn1": 0.19, "Zn2": 0.29}, "mean_basin_volumes_Å3": {"Cu": 13.2, "Au": 20.1, "Zn": 12.7}}, "ground_state": {"method": "r²SCAN", "program": "our DFT code", "energy_above_hull_meV_per_atom": 52, "magnetic_order": "none"}, "run_times": {"this_property": ["Our DFT code, r²SCAN single point with Bader charges (6 atoms, 972 k-points): 35 s on 4 vCPUs (AMD EPYC)."]}}